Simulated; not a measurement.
{"formula": "MgO", "crystal": "MgO", "space_group": "Fm-3m", "property": "how much a point defect lowers the lattice thermal conductivity", "of": {"defect": "Gd on Mg's site", "site": "4a (0, 0, 0)", "charge": 1, "unpaired_electrons": 0, "guest's_distance_from_that_site_in_r²SCAN_Å": 0.0, "masses_amu": {"Gd": 157.2, "Mg": 24.3}, "1e20_per_cm3_as_percent_of_the_atoms": 0.092}, "series": ["Defects on Mg's site in MgO, at a charge of +1, as scatterers of heat", "Gd on Mg's site in MgO, at each charge, as a scatterer of heat", "Gd on Mg's site in different crystals, at a charge of +1, as a scatterer of heat"], "method": {"programs": "VASP 6.6.1 for the forces, phono3py 4.13 for three-phonon scattering and the Boltzmann equation, FourPhonon 1.3 for four-phonon scattering, and our own scripts for the sum over the three lowest branches, isotope scattering (by Tamura's formula), relaxations, force constants and T-matrix", "steps": ["The defect's spin and starting structure were taken from a separate search of ours in VASP, among several structures. By that search's energies in r²SCAN, set against HSE06's band edges, this is its stable charge for Fermi levels from 0 to 6 eV above the valence-band top, in a gap of 6.54 eV.", "It was relaxed in r²SCAN in supercells of 64 and 216 sites, and from r²SCAN's structure in HSE06 and in PBEsol in 64, each at that method's own lattice constants, in a uniform background charge. Since one k-point can distort a defect in the small supercell, r²SCAN relaxed it there with 4 symmetric ones, and the force that one alone then leaves was taken out of the other two methods' relaxations. Its distances and stretching constants are given for the large supercell in r²SCAN, and for the small one in the other two.", "In each of those, force constants were calculated for the guest and its first neighbours, and for any far-moved or spin-bearing atoms and their neighbours, by moves of ±0.02 Å, with symmetry used for equivalent atoms. In r²SCAN's small supercell that was done for the nearest 19 atoms, out to about the second neighbours, and every method takes the outer ones' part from there. HSE06 and PBEsol take the change from the small supercell to the large one from r²SCAN. Further out, to about 8 Å, the change in the force constants comes from the defect's strain and the pure crystal's third-order constants.", "Each phonon's rate of scattering is the T-matrix's, which holds to all orders for one defect in an endless crystal (after Mingo and others, 2010). It's averaged over the defect's orientations, multiplied by the concentration, and added to the phonon's other rates. A rate that is given for a frequency is a weighted mean over the phonons within about 12% of it, each scaled to it as the fourth power (or within about 20% and as the square, for the pure crystal's). So near a sharp resonance it can be far from the rate at that very frequency. Mass and bonds interfere, so their separate parts don't add up to the whole. A resonance here is a frequency at which one scattering channel's phase shift rises through an odd multiple of π/2, where that channel scatters as strongly as it can. It may be sharp or very broad, and is counted only if the shift goes on by at least 0.1π before it falls back. The shifts are found with the crystal's spectrum smoothed over about 0.2% of its highest frequency, so a resonance that needs a sharper feature of that spectrum, such as a flat band's edge, isn't counted. In 200 tests on coarser grids of frequencies and wavevectors, 96% gave the same result within 3%. In the others the lowest resonance moved by up to 60%, or was found on only one grid.", "The pure crystal was relaxed in each method, at 0 K and with no thermal expansion. HSE06's was relaxed in r²SCAN with the hybrid's change in the forces and stress added, as found in a supercell of 64 atoms.", "Its harmonic force constants come from moving each atom by ±0.02 Å, in r²SCAN in a supercell of 216 atoms. HSE06's and PBEsol's are those, plus the method's own difference from r²SCAN in 64 atoms. Each supercell has one k-point, away from Γ, and a cutoff of 420 eV. The dipoles' long-range part has VASP's Born charges in PBEsol, and the electronic permittivity in r²SCAN from our DFT code. It's multiplied by 1.01 in HSE06 and 0.92 in PBEsol, as fitted to their distant force constants.", "Its third- and fourth-order constants were fitted to the forces in small, randomly shaken supercells, in r²SCAN and in PBEsol. HSE06 has no fit of its own. It takes r²SCAN's, with the third order multiplied by 0.98, the ratio of the two methods' cubic forces in one shaken supercell.", "The conductivity is the lattice's alone, with three-phonon, four-phonon and natural isotope scattering, and is a mean over directions unless one is named. Relaxation times were summed over a mesh of 29,791 wavevectors, except in the three lowest branches, which our own script summed over 6,000 distinct ones that crowd towards Γ. There the three- and four-phonon rates are interpolated, with the three-phonon ones near Γ calculated on meshes two and four times as fine. For longer waves than were calculated, both are taken to fall as the square of the frequency. What the full solution of the Boltzmann equation adds to the relaxation times' result was taken from a mesh of 9,261 wavevectors, and the tunnelling between branches was added."], "known_error": "This method missed our pass mark against measurements at 300 K. For 11 impurities that give few free carriers, r²SCAN's added thermal resistivity is typically off by a factor of 1.6, either way, where the mark was 1.5. The worst three are off by 2.5 to 3, and the conductivity itself typically by 22%. Of 21 pairs of their samples that differ clearly, 15 are in the right order. A twelfth impurity gave no result. No oxide is in that check. It's much worse for dopants that give free carriers. For five in Si, 3C-SiC and GaN, the measured added resistivity is typically four times r²SCAN's, and can be far more, probably because the carriers' own scattering is left out. So these values aren't those of a crystal with that many free carriers. The change in the force constants is cut off beyond the nearest atoms, in every method alike. Against r²SCAN's own forces for a frozen sound wave, on ten dopants, that put the bonds' part of the scattering off by about 10% in the middle of the acoustic band, and by a typical factor of 1.5 (2.7 at worst) at the lowest frequencies tested, either way. Against published calculations of 12 defects, r²SCAN's added resistivity is within 40% for nine. For three shallow dopants it's about two to four times smaller than theirs, which we haven't explained."}, "results": {"r²SCAN": {"mean_conductivity_at_300_K_without_free_carriers_W_per_m_K": {"pure": 50.4, "1e17 per cm³": 50.3, "1e18 per cm³": 49.9, "1e19 per cm³": 46.9, "1e20 per cm³": 33.1, "1e21 per cm³": 12.5}, "defects_per_cm3_that_lower_it_by": {"a tenth": 1.6e+19, "half": 2.3e+20}, "with_1e20_defects_per_cm3": {"fall_at_300_K_percent": 34, "added_thermal_resistivity_at_300_K_m_K_per_kW": 10, "conductivity_at_300_K_with_part_of_the_scattering_W_per_m_K": {"the change of mass alone": 39.8, "the change of the bonds alone": 40.0}, "other_conductivities_W_per_m_K": {"at 200 K": {"pure": 81.8, "with_defects": 43.9}, "at 400 K": {"pure": 36.0, "with_defects": 26.2}, "at 600 K": {"pure": 22.3, "with_defects": 18.1}, "with boundaries that limit free paths to 20 nm, at 300 K": {"pure": 19.7, "with_defects": 15.6}, "with boundaries that limit free paths to 100 nm, at 300 K": {"pure": 32.9, "with_defects": 22.9}, "with boundaries that limit free paths to 1000 nm, at 300 K": {"pure": 44.2, "with_defects": 28.7}}, "below_which_half_of_the_heat_is_carried_by_relaxation_times_at_300_K": {"frequency_THz": {"pure": 6.9}, "free_path_nm": {"pure": 33}}, "mean_scattering_rates_of_phonons_at_300_K_per_ns": {"2 THz": {"by_the_defects": 3.8, "by_their_mass_alone": 5.5, "by_their_bonds_alone": 0.13, "in_the_pure_crystal": 55}, "3 THz": {"by_the_defects": 49, "by_their_mass_alone": 140, "by_their_bonds_alone": 0.82, "in_the_pure_crystal": 140}, "4 THz": {"by_the_defects": 450, "by_their_mass_alone": 350, "by_their_bonds_alone": 3.4, "in_the_pure_crystal": 300}, "6 THz": {"by_the_defects": 91, "by_their_mass_alone": 53, "by_their_bonds_alone": 26, "in_the_pure_crystal": 330}, "8 THz": {"by_the_defects": 100, "by_their_mass_alone": 28, "by_their_bonds_alone": 110, "in_the_pure_crystal": 370}, "12 THz": {"by_the_defects": 200, "by_their_mass_alone": 21, "by_their_bonds_alone": 190, "in_the_pure_crystal": 540}}}, "lowest_resonance": {"frequency_THz": 4.0}, "the_guest's_neighbours": [{"to": "6 O", "distance_Å": 2.21, "stretching_constant_eV_per_Å2": 7.2}], "Mg's_neighbours_in_the_pure_crystal": [{"to": "6 O", "distance_Å": 2.1, "stretching_constant_eV_per_Å2": 1.4}], "principal_stiffnesses_against_moving_that_atom_alone_eV_per_Å2": {"Gd": [24.0, 24.0, 24.0], "Mg in the pure crystal": [12.3, 12.3, 12.3]}}, "HSE06": {"mean_conductivity_at_300_K_without_free_carriers_W_per_m_K": {"pure": 51.2, "1e17 per cm³": 51.2, "1e18 per cm³": 50.8, "1e19 per cm³": 47.6, "1e20 per cm³": 33.4, "1e21 per cm³": 12.5}, "defects_per_cm3_that_lower_it_by": {"a tenth": 1.5e+19, "half": 2.2e+20}, "with_1e20_defects_per_cm3": {"fall_at_300_K_percent": 35, "added_thermal_resistivity_at_300_K_m_K_per_kW": 10, "conductivity_at_300_K_with_part_of_the_scattering_W_per_m_K": {"the change of mass alone": 40.2, "the change of the bonds alone": 41.0}, "other_conductivities_W_per_m_K": {"at 200 K": {"pure": 83.3, "with_defects": 44.2}, "at 400 K": {"pure": 36.7, "with_defects": 26.5}, "at 600 K": {"pure": 22.6, "with_defects": 18.3}, "with boundaries that limit free paths to 20 nm, at 300 K": {"pure": 19.8, "with_defects": 15.6}, "with boundaries that limit free paths to 100 nm, at 300 K": {"pure": 33.2, "with_defects": 22.9}, "with boundaries that limit free paths to 1000 nm, at 300 K": {"pure": 44.8, "with_defects": 28.8}}, "below_which_half_of_the_heat_is_carried_by_relaxation_times_at_300_K": {"frequency_THz": {"pure": 6.8}, "free_path_nm": {"pure": 34}}, "mean_scattering_rates_of_phonons_at_300_K_per_ns": {"2 THz": {"by_the_defects": 3.9, "by_their_mass_alone": 5.7, "by_their_bonds_alone": 0.082, "in_the_pure_crystal": 53}, "3 THz": {"by_the_defects": 52, "by_their_mass_alone": 150, "by_their_bonds_alone": 0.71, "in_the_pure_crystal": 130}, "4 THz": {"by_the_defects": 450, "by_their_mass_alone": 340, "by_their_bonds_alone": 3.2, "in_the_pure_crystal": 290}, "6 THz": {"by_the_defects": 93, "by_their_mass_alone": 53, "by_their_bonds_alone": 24, "in_the_pure_crystal": 330}, "8 THz": {"by_the_defects": 110, "by_their_mass_alone": 27, "by_their_bonds_alone": 110, "in_the_pure_crystal": 370}, "12 THz": {"by_the_defects": 200, "by_their_mass_alone": 22, "by_their_bonds_alone": 190, "in_the_pure_crystal": 540}}}, "lowest_resonance": {"frequency_THz": 4.0}, "the_guest's_neighbours": [{"to": "6 O", "distance_Å": 2.2, "stretching_constant_eV_per_Å2": 7.0}], "Mg's_neighbours_in_the_pure_crystal": [{"to": "6 O", "distance_Å": 2.1, "stretching_constant_eV_per_Å2": 1.3}], "principal_stiffnesses_against_moving_that_atom_alone_eV_per_Å2": {"Gd": [23.7, 23.7, 23.7], "Mg in the pure crystal": [12.3, 12.3, 12.3]}}, "PBEsol": {"mean_conductivity_at_300_K_without_free_carriers_W_per_m_K": {"pure": 50.5, "1e17 per cm³": 50.5, "1e18 per cm³": 50.1, "1e19 per cm³": 47.0, "1e20 per cm³": 32.8, "1e21 per cm³": 12.1}, "defects_per_cm3_that_lower_it_by": {"a tenth": 1.5e+19, "half": 2.1e+20}, "with_1e20_defects_per_cm3": {"fall_at_300_K_percent": 35, "added_thermal_resistivity_at_300_K_m_K_per_kW": 11, "conductivity_at_300_K_with_part_of_the_scattering_W_per_m_K": {"the change of mass alone": 39.8, "the change of the bonds alone": 39.9}, "other_conductivities_W_per_m_K": {"at 200 K": {"pure": 81.1, "with_defects": 43.0}, "at 400 K": {"pure": 36.2, "with_defects": 26.1}, "at 600 K": {"pure": 22.3, "with_defects": 18.0}, "with boundaries that limit free paths to 20 nm, at 300 K": {"pure": 20.0, "with_defects": 15.8}, "with boundaries that limit free paths to 100 nm, at 300 K": {"pure": 33.5, "with_defects": 23.1}, "with boundaries that limit free paths to 1000 nm, at 300 K": {"pure": 44.8, "with_defects": 28.7}}, "below_which_half_of_the_heat_is_carried_by_relaxation_times_at_300_K": {"frequency_THz": {"pure": 6.9}, "free_path_nm": {"pure": 30}}, "mean_scattering_rates_of_phonons_at_300_K_per_ns": {"2 THz": {"by_the_defects": 4.4, "by_their_mass_alone": 6.3, "by_their_bonds_alone": 0.1, "in_the_pure_crystal": 55}, "3 THz": {"by_the_defects": 67, "by_their_mass_alone": 180, "by_their_bonds_alone": 0.78, "in_the_pure_crystal": 150}, "4 THz": {"by_the_defects": 430, "by_their_mass_alone": 290, "by_their_bonds_alone": 3.3, "in_the_pure_crystal": 290}, "6 THz": {"by_the_defects": 88, "by_their_mass_alone": 50, "by_their_bonds_alone": 27, "in_the_pure_crystal": 310}, "8 THz": {"by_the_defects": 110, "by_their_mass_alone": 25, "by_their_bonds_alone": 110, "in_the_pure_crystal": 350}, "12 THz": {"by_the_defects": 200, "by_their_mass_alone": 20, "by_their_bonds_alone": 200, "in_the_pure_crystal": 550}}}, "lowest_resonance": {"frequency_THz": 3.9}, "the_guest's_neighbours": [{"to": "6 O", "distance_Å": 2.2, "stretching_constant_eV_per_Å2": 7.0}], "Mg's_neighbours_in_the_pure_crystal": [{"to": "6 O", "distance_Å": 2.1, "stretching_constant_eV_per_Å2": 1.3}], "principal_stiffnesses_against_moving_that_atom_alone_eV_per_Å2": {"Gd": [23.0, 23.0, 23.0], "Mg in the pure crystal": [11.8, 11.8, 11.8]}}}, "agreement": "At 300 K, 1e20 of these defects per cm³ lower the mean conductivity by 34% in r²SCAN, 35% in HSE06 and 35% in PBEsol. So the methods agree closely on the added resistivity, whose largest value is 1.03 times the smallest. Beside that of the Mg that it replaces, the guest's mean stiffness is 94% higher in r²SCAN, 93% higher in HSE06 and 95% higher in PBEsol. In every method the changes of mass and of the bonds scatter about equally. The lowest resonance is at 4.0 THz in r²SCAN, 4.0 THz in HSE06 and 3.9 THz in PBEsol.", "structure": {"host": {"cell_in_Å": {"r²SCAN": {"a": 4.193}, "HSE06": {"a": 4.197}, "PBEsol": {"a": 4.208}}, "sites_in_r²SCAN": [["Mg", "4a", 0.0, 0.0, 0.0], ["O", "4b", 0.5, 0.5, 0.5]], "starting_structure": "a measured one from the Crystallography Open Database"}, "the_guest's_place_in_r²SCAN_as_fractions_of_the_cell": [0.0, 0.0, 0.0], "nearby_atoms_in_r²SCAN_in_Å_from_the_guest_with_x_along_a_and_y_in_the_plane_of_a_and_b": [["Gd", 0.0, 0.0, 0.0], ["O", 0.0, 0.0, 2.21], ["O", 0.0, 2.21, 0.0], ["O", -2.21, 0.0, 0.0], ["O", 2.21, 0.0, 0.0], ["O", 0.0, -2.21, 0.0], ["O", 0.0, 0.0, -2.21], ["Mg", 2.16, 2.16, 0.0], ["Mg", -2.16, -2.16, 0.0], ["Mg", -2.16, 0.0, -2.16], ["Mg", 0.0, 2.16, -2.16], ["Mg", 2.16, 0.0, 2.16], ["Mg", 0.0, -2.16, 2.16], ["Mg", 2.16, -2.16, 0.0], ["Mg", 0.0, -2.16, -2.16], ["Mg", 2.16, 0.0, -2.16], ["Mg", -2.16, 2.16, 0.0], ["Mg", -2.16, 0.0, 2.16], ["Mg", 0.0, 2.16, 2.16]]}, "notes": {"on all the methods": ["These values are for this defect alone, spread at random, with no clusters or precipitates. The higher concentrations may be far more than the crystal can dissolve.", "A charged defect comes with free carriers or with other defects that balance its charge, and their own scattering is left out, as is any heat that carriers conduct. For a shallow dopant, the free carriers can scatter more than the dopant does.", "The charge's pull on the ions is included only within the supercell. In 16 tests in r²SCAN, carrying it on to 11 Å by Coulomb's law typically raised the added resistivity by about 10% (from −4 to +21%), so it's probably a little low here, unless other charges screen that pull. The rates at the lowest frequencies typically rose by half, and at most nearly threefold, while some others fell. In 56 more tests it moved the lowest resonance by over 10% in about a tenth, and at most by a factor of two.", "The 4f electrons of Gd are held in the core, as many as Gd³⁺ has.", "Spin–orbit coupling is left out.", "In r²SCAN, the added resistivity at 1e20 per cm³ changes by 0.78% without the finest mesh of wavevectors, by relaxation times, and by 1.8% if the second neighbours' own force constants come from the strain alone.", "The pure crystal's own force constants and scattering rates were calculated once beforehand, in 138 core-hours, which the runs below leave out.", "VASP prints its BRMIX warning once in a charged cell's first, rough run, since that starts from neutral atoms' density. That one is harmless."]}, "run_times": ["r²SCAN relaxation in VASP, 2 runs (64 to 216 atoms): 343 to 1,102 s each on 32 vCPUs (AMD EPYC, Intel Xeon).", "r²SCAN relaxation in VASP (64 atoms): 43 s on 16 vCPUs (Intel Xeon).", "r²SCAN force constants in VASP (64 atoms): 503 s on 16 vCPUs (Intel Xeon).", "the change in the force constants, and the supercell's stability, 4 runs: 2 to 3 s each on 4 vCPUs (AMD EPYC, Intel Xeon).", "r²SCAN force constants in VASP (216 atoms): 2,245 s on 32 vCPUs (AMD EPYC).", "the T-matrix, and the Boltzmann equation in phono3py, 3 runs: 359 to 422 s each on 16 vCPUs (AMD EPYC, Intel Xeon).", "the scattering's phase shifts, for any resonances, 3 runs: 74 to 90 s each on 16 vCPUs (AMD EPYC).", "HSE06 relaxation in VASP (64 atoms): 263 s on 16 vCPUs (AMD EPYC).", "HSE06 force constants in VASP (64 atoms): 1,048 s on 16 vCPUs (Intel Xeon).", "PBEsol relaxation in VASP (64 atoms): 60 s on 16 vCPUs (AMD EPYC).", "PBEsol force constants in VASP (64 atoms): 110 s on 16 vCPUs (Intel Xeon)."]}